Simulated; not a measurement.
{"formula": "La3Y3ScSe8", "space_group": "R-3m", "property": "orbital make-up of the electronic states", "method": {"name": "r²SCAN+rVV10, with Löwdin's projections of the states", "program": "our DFT code", "known_error": "In our tests on 61 crystals, our DFT code and VASP agreed within 0.05 eV on a centre and 1 point on a share nine times in ten, but another choice of orbitals often changes a share by 10 to 60% of itself, and typically moves a centre by 0.1 eV, or by 0.3 for an early metal's d and 0.7 for a metal's p."}, "notes": ["Our DFT code projects the states on free atoms' orbitals, made orthogonal by Löwdin's method, and our own script averages over energy, so counts and shares are approximate.", "A shell's centre is the mean energy of the middle 80% of its filled states, over all its element's atoms, and its marks are the means around their 10% and 90% points. Its count includes its share of the bonds, so a formally empty shell has one too.", "Energies are from the Fermi level, and states are counted down to −12 eV, or −17 for La 5d, Y 4d, Sc 3d and Se 4p. A shell may have gaps between its marks, so its centre is a mean and needn't be a level. Weight in a distant band can pull a mark far out, and the centre too.", "Densities of states are of both spins, and are converged to about 5%, except beside narrow peaks and in dips. Those at the Fermi level are averaged over about 0.1 eV, so beside a steep edge they take in its tail.", "The rest of the states lies in shells that aren't named, such as most elements' outer s, or in no orbital, as between the atoms. Most metals' empty p shells aren't projected on, so their neighbours' counts and shares take in part of that weight.", "The d shells of La, Y and Sc are wide enough to take in part of the neighbours' states, so their weight in the filled states and at the Fermi level can be too high.", "The f shell of La is empty in the free atom, so its count is mixed in from other states, and its weight in the filled states and at the Fermi level depends much on the projection.", "These states are calculated without spin–orbit coupling, which would split Se 4p."], "structure": {"cell": {"a": 8.216, "c": 20.637}, "sites": [["La", "9d", 0.5, 0, 0.5], ["Y", "9e", 0.5, 0, 0], ["Sc", "3a", 0, 0, 0], ["Se", "6c", 0, 0, 0.2563], ["Se", "18h", 0.1637, 0.8363, 0.0759]], "relaxed_in": "r²SCAN+rVV10", "starting_structure": "a calculated one from the Alexandria database"}, "values": {"filled_shells": {"La 5d": {"electrons_per_atom": 2.1, "centre_eV": null, "lower_mark_eV": null, "upper_mark_eV": -0.3}, "La 4f": {"electrons_per_atom": 0.2, "centre_eV": -2.57, "lower_mark_eV": -4.9, "upper_mark_eV": -0.1}, "Y 4d": {"electrons_per_atom": 2.0, "centre_eV": null, "lower_mark_eV": null, "upper_mark_eV": -0.4}, "Sc 3d": {"electrons_per_atom": 1.7, "centre_eV": -3.41, "lower_mark_eV": null, "upper_mark_eV": -0.2}, "Se 4p": {"electrons_per_atom": 4.6, "centre_eV": -4.49, "lower_mark_eV": -5.7, "upper_mark_eV": -3.4}}, "states_at_the_fermi_level_per_eV_per_atom": 0.45, "mean_states_per_eV_per_atom_in_ranges_from_the_fermi_level": {"−1.5 to 0 eV": 0.22, "−0.3 to 0 eV": 0.37, "0 to 0.3 eV": 0.53, "0 to 1.5 eV": 0.93}, "shares_at_the_fermi_level_percent": {"La 5d": 32, "Y 4d": 26, "Sc 3d": 21, "La 4f": 8, "Se 4p": 7, "the rest": 6}, "states_at_the_fermi_level_per_eV_per_atom_of_its_element": {"La 5d": 0.72, "La 4f": 0.18, "Y 4d": 0.59, "Sc 3d": 1.4, "Se 4p": 0.061}}, "ground_state": {"method": "r²SCAN+rVV10", "program": "our DFT code", "energy_above_hull_meV_per_atom": 22, "magnetic_order": "none"}, "notes_on_the_results": {"notes": ["Part of La 5d lies far down, among the s bands, which pull its lower mark down to −10.5 eV, and can pull its centre too, which comes out at −3.69 eV, so neither is given as a value.", "Part of Y 4d lies far down, among the s bands, which pull its lower mark down to −10.9 eV, and can pull its centre too, which comes out at −4.04 eV, so neither is given as a value.", "Part of Sc 3d lies far down, among the s bands, which pull its lower mark down to −8.1 eV, so that isn't given as a value.", "Within 1.5 eV of the Fermi level the density of states, per eV and atom and averaged over about 0.1 eV, is highest (2.78) at the upper end of that range. Within 1.5 eV of the Fermi level it is lowest (0.014) at the lower end of that range."]}, "run_times": {"this_property": ["Our DFT code, r²SCAN+rVV10 single point with density of states (15 atoms, 6×6×6 k-mesh, 10×10×10 k-mesh for the density of states): 55 s on 16 vCPUs (AMD EPYC)."]}}